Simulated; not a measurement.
{"formula": "Cs2I4O11", "space_group": "P2_1/c", "property": "point defect", "of": {"defect": "Ca on Cs's site", "site": ["Cs", "4e", 0.1247, 0.2459, 0.0606]}, "method": {"name": "r²SCAN supercell at one k-point, searched from several starting structures in PBEsol, corrected for its size, and set against HSE06's band edges", "program": "VASP 6.6.1, with our DFT code for the band edges and the permittivity, and pydefect 0.10.1 for the correction"}, "notes": ["This Ca has its usual valence at a charge of +1, so at −1 the last electrons may be trapped on the host's atoms beside it. Only the nearest neighbours are listed, so longer bonds may be left out. HSE06 often makes so wide a gap too narrow, by a few tenths of an eV or, in the widest, by over 2 eV, so levels may lie further from one edge or both than is given, and one just inside the true gap may be missed. The edges' error also passes into the formation energies of charged states, and of those with a shallow or localised carrier.", "The remaining notes are on the crystal's structure and ground state.", "The gap in r²SCAN is typically 20 to 30% too narrow, by our tests."], "structure": {"cell": {"a": 12.818, "b": 7.474, "c": 16.241, "beta": 121.85}, "sites": [["Cs", "4e", 0.1247, 0.2459, 0.0606], ["Cs", "4e", 0.37, 0.2474, 0.4288], ["I", "4e", 0.009, 0.5166, 0.2343], ["I", "4e", 0.2324, 0.7207, 0.731], ["I", "4e", 0.27, 0.7232, 0.4953], ["I", "4e", 0.4929, 0.037, 0.738], ["O", "4e", 0.0613, 0.7455, 0.7202], ["O", "4e", 0.0776, 0.5317, 0.8936], ["O", "4e", 0.1074, 0.1147, 0.2501], ["O", "4e", 0.1583, 0.6781, 0.6033], ["O", "4e", 0.1635, 0.548, 0.4208], ["O", "4e", 0.2371, 0.5387, 0.2347], ["O", "4e", 0.3286, 0.7066, 0.9201], ["O", "4e", 0.3867, 0.1142, 0.2433], ["O", "4e", 0.3975, 0.0349, 0.6078], ["O", "4e", 0.3979, 0.5791, 0.5774], ["O", "4e", 0.4109, 0.7452, 0.7521]], "relaxed_in": "r²SCAN", "starting_structure": "a measured one from the Crystallography Open Database"}, "values": {"host_band_gap_eV": 4.33, "stable_charges": [1, -1], "transition_levels": [{"charges": "+1/-1", "above_valence_band_eV": 2.72, "below_conduction_band_eV": 1.61}], "formation_energy_with_fermi_level_at_valence_band_top_eV": {"+1": 0.22, "0": 3.4, "-1": 5.66}, "formation_energy_with_fermi_level_in_mid_gap_eV": 2.39, "growth_for_these_energies": {"chemical_potentials_from_elements_at_0_K_eV": {"Ca": -8.14, "Cs": -4.14}, "in_equilibrium_with": ["solid CsIO₃ from the Materials Project", "solid Ca(IO₃)₂ from the Materials Project"]}, "capture_of_a_carrier": {"charge_before": -1, "captures": "hole", "zero_phonon_line_eV": 2.27, "relaxation_energy_eV": 1.06, "mean_phonon_energy_meV": 42, "huang_rhys_factor": null, "classical_barrier_to_nonradiative_capture_eV": 0.35, "emission_peak_if_radiative_eV": 1.21, "emission_width_at_300_K_eV": 0.6}}, "ground_state": {"method": "r²SCAN", "program": "our DFT code", "energy_above_hull_meV_per_atom": 0, "magnetic_order": "none"}, "notes_on_the_results": {"notes": ["Charges from +1 to −1 were calculated, in a supercell of 136 atoms whose images lie 14.8 Å apart. There, at one mean-value k-point, away from Γ, VASP relaxed 13 defect structures with PBEsol, and then, with r²SCAN, the best at each charge that the defect held. A relaxation stops, often at its first step in the second functional, once it is predicted to gain under 4 meV more in the first or 8 meV in the second, and that gain is counted. One that runs out of steps may have up to 50 meV left. The size correction (after Kumagai and Oba) uses a static permittivity of 9 to 34 by axis. Of two sites it is on the one that is lowest at a charge of +1, by 0.03 eV in PBEsol. Its other charges were started only there, and on another site its levels may differ.", "Aligned by the mean electrostatic potential, HSE06's valence-band top lies 0.59 eV below r²SCAN's, and its conduction-band bottom 0.26 eV above r²SCAN's, whose gap is 3.48 eV with the supercell's settings. These values leave out spin–orbit coupling, which narrows the ground state's gap by 0.07 eV. Unless it is said below, a deep level stays put while those edges move, so its depth changes by that edge's shift.", "The level (+1/−1) takes more than one electron at once (negative U), and there the charge 0 lies 0.45 eV higher.", "At a charge of +1, it has 5 O at 2.34 to 2.43 Å, where Cs had 10 O at 3.21 to 3.87 Å (of which 6 O are now 3.83 to 5.07 Å away), and lies 1.5 Å off the site. At a charge of −1, it has 5 O at 2.30 to 2.53 Å, where Cs had 10 O at 3.21 to 3.87 Å (of which 5 O are now 3.76 to 5.03 Å away), and lies 1.2 Å off the site, and one O atom has moved 1.2 Å towards the defect's site.", "By these energies the crystal can't form from I₂ and O₂ at 1000 K and 1 bar (−1.06 eV for I and −1.10 eV for O), so the growth that needs the least of those gases is taken, whether or not it is the best.", "At a charge of −1 the defect can capture a hole from the valence-band top, which frees 2.27 eV. The atoms then move, by 10.7 amu^½ Å in mass-weighted distance, and give 1.06 eV to phonons, so the emission peaks at 1.21 eV. Of that relaxation, 0.23 eV is the correction for the cell's size, mostly for the ions' polarisation beyond it. The motion and its forces are only those within the cell. By the forces that set off that motion, the phonons' mean energy is 42 meV, and so the Huang–Rhys factor is 25. That makes the band 0.49 eV wide at half its height in the cold, and 0.60 eV at 300 K. The two states' parabolas cross 0.35 eV up, which is the classical barrier to capture without light. Any error in HSE06's gap passes into these energies. This capture is at the level (0/−1), 2.27 eV above the valence-band top and 2.06 eV below the conduction-band bottom. That isn't among the levels above, since the state at a charge of 0 misses being stable by 0.45 eV where it comes nearest. In that state, with one unpaired electron and 68% of the atoms' spin on one I and one O, it has 5 O at 2.32 to 2.49 Å, where Cs had 10 O at 3.21 to 3.87 Å (of which 5 O are now 3.80 to 5.02 Å away), and lies 1.1 Å off the site, and one O atom has moved 1.0 Å towards the defect's site. Stiff modes rule the phonons' mean energy, and far softer ones the atoms' motion, so that Huang–Rhys factor can't be trusted. The hole is taken from its band's edge, though by this method it first traps itself in this crystal, by 0.73 eV, which would lower the zero-phonon line by as much. In our tests in GaN, this method's emission peaks were 0.15 to 0.9 eV too low."], "on_the_method": {"known_error": "Twenty donors' levels were 0.15 eV from measured ones on average, but the seven deeper than 0.1 eV were 0.4 off and the worst 1.4; formation energies were 0.5 eV off for Schottky and Frenkel pairs, nearly all in halides, and a like calculation of neutral oxygen vacancies was 0.8 eV off."}}, "run_times": {"this_property": ["Our DFT code, r²SCAN single point (68 atoms, 12 k-points): 31 s on 16 vCPUs (Intel Xeon).", "Our DFT code, HSE06 single point with band energies (68 atoms, 4 k-points, bands at 2 k-points): 6.9 min on 32 vCPUs (Intel Xeon).", "Our DFT code, r²SCAN single point with band energies (68 atoms, 16 k-points, bands at 4 k-points): 35 s on 16 vCPUs (Intel Xeon).", "Our DFT code, r²SCAN DFPT Γ-point phonons, permittivity and Born charges with their ground state (68 atoms, 12 k-points, further k-points of its own for the field's response): 17 min on 16 vCPUs (Intel Xeon).", "pydefect, finite-size charge corrections, 12 runs: 2 to 3 s each on 4 vCPUs (AMD EPYC), summing to 31 s.", "Its runs, timed or not, include those on the perfect crystal, and any on an element, but not those behind its hull of competing phases."]}}